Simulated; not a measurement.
{"formula": "ZnSn3Sb4", "space_group": "R3m", "property": "Mössbauer parameters", "of": {"nucleus": "121Sb"}, "method": {"name": "r²SCAN+rVV10", "program": "dft", "known_error": "In our tests its isomer shifts missed 16 measured ones by 0.5 mm/s on average, and its quadrupole couplings missed 83 measured ones of various elements, three of them Sb's, by 10% in the median."}, "notes": ["The parameters are for atoms at rest. Velocities are for the γ ray of 37.13 keV. The coupling is eQVzz, for the ground level's tabulated quadrupole moment Q of −543 mb (Stone, IAEA, INDC(NDS)-0833, 2021). A site's number counts its element's sites in the structure's order.", "The isomer shift is against InSb, from the density at the nucleus by a straight line that is fitted to the measured shifts of 16 sites. In our tests that line put InSb itself at +0.47 mm/s, and not at zero. How well it ranks similar crystals hasn't been tested.", "Spin–orbit coupling is left out, which can move the gradients at and beside Sn and Sb. In our tests it moved some heavy elements' by next to nothing, and Bi's in Bi₂Se₃ by over half."], "values": {"sites": {"Sb1": {"isomer_shift_mm_per_s": -0.33, "quadrupole_coupling_mm_per_s": -8.39, "Vzz_1e21_V_per_m2": 19.1, "asymmetry": 0, "Vzz_axis": "along c (towards a neighbouring Sn)"}, "Sb2": {"isomer_shift_mm_per_s": -1.77, "quadrupole_coupling_mm_per_s": 6.11, "Vzz_1e21_V_per_m2": -13.9, "asymmetry": 0, "Vzz_axis": "along c"}, "Sb3": {"isomer_shift_mm_per_s": 0.41, "quadrupole_coupling_mm_per_s": -11.39, "Vzz_1e21_V_per_m2": 26.0, "asymmetry": 0, "Vzz_axis": "along c (towards a neighbouring Sn)"}, "Sb4": {"isomer_shift_mm_per_s": -1.15, "quadrupole_coupling_mm_per_s": 5.22, "Vzz_1e21_V_per_m2": -11.9, "asymmetry": 0, "Vzz_axis": "along c (towards a neighbouring Zn)"}}, "mean_isomer_shift_mm_per_s": -0.71}, "structure": {"cell": {"a": 4.397, "c": 50.643}, "sites": [["Zn", "3a", 0, 0, 0], ["Sn", "3a", 0, 0, 0.2532], ["Sn", "3a", 0, 0, 0.5028], ["Sn", "3a", 0, 0, 0.7312], ["Sb", "3a", 0, 0, 0.1973], ["Sb", "3a", 0, 0, 0.4237], ["Sb", "3a", 0, 0, 0.6758], ["Sb", "3a", 0, 0, 0.9453]], "relaxed_in": "r²SCAN+rVV10", "starting_structure": "a calculated one from the Alexandria database"}, "ground_state": {"method": "r²SCAN+rVV10", "program": "dft", "energy_above_hull_meV_per_atom": 102, "magnetic_order": "none"}, "notes_on_the_results": {"notes": ["By Löwdin's projections, Sb1's valence shell holds 1.58 s and 3.40 p electrons, of which the p orbital along the axis of Vzz holds 1.01 electrons, and the two across it 1.19 each on average; Sb2's valence shell holds 1.72 s and 3.34 p electrons, of which the p orbital along the axis of Vzz holds 1.28 electrons, and the two across it 1.03 each on average; Sb3's valence shell holds 1.75 s and 4.07 p electrons, of which the p orbital along the axis of Vzz holds 1.10 electrons, and the two across it 1.48 each on average. These counts move charge from anions to cations, so they compare only between sites with like neighbours, and to about 0.03 electron. In our tests such counts followed large changes of a gradient, but not always those of about 10%. In a few test crystals an s electron was worth about −19 mm/s of shift, and a p electron +1."]}, "run_times": {"this_property": ["r²SCAN+rVV10 single point with electric field gradients, 2 runs (8 atoms): 32 s (675 k-points) and 51 s (1,600 k-points) on 16 vCPUs (Intel Xeon).", "r²SCAN+rVV10 single point (8 atoms, 361 k-points): 88 s on 4 vCPUs (Intel Xeon).", "Together these used 28 vCPU-minutes."]}}